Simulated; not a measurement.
{"formula": "AlN", "space_group": "P6_3mc", "property": "point defect", "of": {"defect": "Ti on Al's site", "site": ["Al", "2a", 0, 0, 0]}, "method": {"name": "DD-RSH-CAM supercell at one k-point, with the atoms held where r²SCAN left them after a search in PBEsol, and corrected for its size", "program": "Our DFT code for the hybrid's energies, with VASP 6.6.1 for the search and the defect's orbitals, our DFT code for the band gap and the permittivities, and pydefect 0.10.1 for the correction", "known_error": "Only four levels of V to Ni in semiconductors were checked, which were 0.5 eV from measured ones on average and up to 1.2. Those checks against measurement, and any on this hybrid's levels in the notes, took its energies from VASP, and weren't repeated with our DFT code's, which are used here."}, "notes": ["Where Ti has a partly filled d or f shell, its levels are less sure, since its structures and spins come from semilocal functionals, and a hybrid too can misplace such a shell.", "Each charge's spin was chosen at a k-point that splits degenerate levels, and in PBEsol unless another came close there, so a higher one may be the true one. Only the nearest neighbours are listed, so longer bonds may be left out.", "The remaining notes are on the crystal's structure and ground state.", "A crystal with this formula and space group has been made, but this one began from another, predicted structure, and needn't have the same arrangement of atoms.", "The gap in r²SCAN is typically 20 to 30% too narrow, by our tests."], "values": {"host_band_gap_eV": 6.33, "stable_charges": [1, 0, -1], "transition_levels": [{"charges": "+1/0", "above_valence_band_eV": 4.08, "below_conduction_band_eV": 2.25}, {"charges": "0/-1", "above_valence_band_eV": 6.02, "below_conduction_band_eV": 0.31}]}, "structure": {"cell": {"a": 3.097, "c": 10.034}, "sites": [["Al", "2a", 0, 0, 0], ["Al", "2b", "1/3", "2/3", 0.2489], ["N", "2a", 0, 0, 0.3105], ["N", "2b", "1/3", "2/3", 0.0605]], "relaxed_in": "r²SCAN", "starting_structure": "a calculated one from the Open Quantum Materials Database"}, "ground_state": {"method": "r²SCAN", "program": "our DFT code", "energy_above_hull_meV_per_atom": 13, "magnetic_order": "none"}, "notes_on_the_results": {"notes": ["Charges from +1 to −3 were calculated, in a supercell of 96 atoms whose images lie 10.0 Å apart. There, at one mean-value k-point, away from Γ, VASP relaxed 22 defect structures with PBEsol, and then, with r²SCAN, the best at each charge that the defect held. A relaxation stops, often at its first step in the second functional, once it is predicted to gain under 4 meV more in the first or 8 meV in the second, and that gain is counted. One that runs out of steps may have up to 50 meV left. The size correction (after Kumagai and Oba) uses a static permittivity of 7.9 to 8.5 by axis. Of two sites it is on the one that is lowest at a charge of +1, by 0.07 eV in PBEsol. Its other charges were started only there, and on another site its levels may differ.", "VASP then ran DD-RSH-CAM on five of the defect's structures and on the perfect cell, with the atoms held. Those are the states that were stable in r²SCAN or might become so, with any other spin that lay lowest in PBEsol but that neither of the two could hold, and the hybrid hasn't tested any other charge. The valence-band top is the perfect cell's highest level, moved by r²SCAN's step from its k-point to the true top, and the gap of 6.3 eV is DD-RSH-CAM's by our DFT code. DD-RSH-CAM's share of exact exchange falls from 100% at short range to 24% at long range, which is the inverse of the crystal's electronic permittivity, and is half way between at 0.3 Å. Our DFT code then ran each of VASP's DD-RSH-CAM supercells again, with its own PAW files, starting from VASP's spins, and sought no other spin. The hybrid's energies and forces, the potentials for its size corrections and the perfect cell's levels are all our DFT code's. VASP's runs give only the shapes and heights of the defect's orbitals, which decide whether a state counts, and the atoms' shares of the spin.", "As the Fermi level rises through the gap, the defect's charge goes from +1 to 0, then −1. (+1/0) lies 4.08 eV above the valence-band top and 2.25 eV below the conduction-band bottom. (0/−1) lies 6.02 eV above the valence-band top and 0.31 eV below the conduction-band bottom.", "Counting from the valence-band top, the study from r²SCAN's energies, in HSE06's gap of 5.3 eV, has (+1/0) at 4.01 eV; (0/−1) at 4.99 eV. That puts (+1/0) 1.30 eV and (0/−1) 0.31 eV below HSE06's conduction-band bottom. That study's figures are by VASP.", "At a charge of +1, it has 4 N at 1.91 Å, where Al had 4 N at 1.89 Å. At a charge of 0, with one unpaired electron and 95% of the atoms' spin on one Ti, it has 4 N at 1.95 to 2.09 Å, where Al had 4 N at 1.89 Å. At a charge of −1, with two unpaired electrons and 84% of the atoms' spin on one Ti, it has 4 N at 1.94 to 2.12 Å, where Al had 4 N at 1.89 Å.", "The remaining notes are on the crystal's structure and ground state.", "The crystal lies 13 meV per atom above another structure of this formula, a measured one (COD 9008860) in space group P6_3mc too but with its atoms arranged differently."]}, "run_times": {"this_property": ["Our DFT code, r²SCAN DFPT permittivity and Born charges with their ground state (8 atoms, 192 k-points, further k-points of its own for the field's response): 13 s on 4 vCPUs (AMD EPYC).", "Our DFT code, RPA@r²SCAN dielectric matrix at one q-point with its ground state (8 atoms, 9 k-points, 748 empty bands, 150 eV screening cutoff): 13 s on 4 vCPUs (AMD EPYC).", "Our DFT code, DD-RSH-CAM single point (8 atoms, 72 k-points): 6 s on 16 vCPUs (AMD EPYC).", "Our DFT code, r²SCAN single point (8 atoms, 192 k-points): 7 s on 4 vCPUs (AMD EPYC).", "Our DFT code, HSE06 single point (8 atoms, 72 k-points): 8 s on 16 vCPUs (AMD EPYC).", "Our DFT code, r²SCAN single point with band energies (8 atoms, 300 k-points, bands at 4 k-points): 7 s on 4 vCPUs (AMD EPYC).", "Our DFT code, r²SCAN DFPT Γ-point phonons, permittivity and Born charges with their ground state (8 atoms, 192 k-points, further k-points of its own for the field's response): 11 s on 16 vCPUs (AMD EPYC).", "pydefect, finite-size charge corrections, 33 runs: 2 to 3 s each on 4 vCPUs (AMD EPYC), summing to 76 s.", "Our DFT code, DD-RSH-CAM single point of a supercell, 6 runs (96 atoms, 1 k-point): from 5.2 min to 23 min (spin-polarised) on 4 vCPUs (Intel Xeon), summing to 79 min.", "Its runs, timed or not, include those on the perfect crystal, and the semilocal search for the defect's structures."]}}